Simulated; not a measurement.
{"formula": "LiCuNp2O2Se2", "space_group": "P-4m2", "property": "band gap", "method": {"name": "HSE06, without phonons or spin–orbit coupling", "program": "dft", "known_error": "We have no test on such magnets, and in our tests on four magnetic dioxides of actinides HSE06 missed the measured gap by 0.3 eV on average."}, "notes": ["Whether the gap is direct is judged in the zone of the magnetic cell, which is twice as large as the crystal's primitive cell and folds its bands.", "Spin–orbit coupling, which is left out, splits a partly filled f shell, and may change this gap markedly.", "The remaining notes are on the crystal's structure and ground state.", "A partly filled 5f shell has several states in r²SCAN, and a calculation can end in one that is up to 0.1 eV per atom above the lowest, with another gap and another ranking of the magnetic orders.", "The ground state's moments on neptunium are the spins alone, without the orbital moments that spin–orbit coupling brings. The real moments on neptunium, and their order, may be quite different, or they may vanish.", "r²SCAN puts the filled 5f levels of neptunium too high and the empty ones too low, so the real gap may be much wider than r²SCAN's.", "r²SCAN can choose the wrong magnetic order, or give one to a crystal that really has none."], "caution": "Some of these results are doubtful; see the notes after them.", "structure": {"cell": {"a": 3.973, "c": 8.763}, "sites": [["Li", "1a", 0, 0, 0], ["Cu", "1b", 0.5, 0.5, 0], ["Np", "2g", 0, 0.5, 0.3574], ["O", "1c", 0.5, 0.5, 0.5], ["O", "1d", 0, 0, 0.5], ["Se", "2g", 0, 0.5, 0.8275]], "relaxed_in": "r²SCAN", "starting_structure": "a calculated one from the Open Quantum Materials Database"}, "values": {"band_gap_eV": 2.32, "gap_type": "indirect", "least_direct_gap_eV": 2.36, "band_gap_with_spin_orbit_eV": null}, "ground_state": {"method": "r²SCAN", "program": "dft", "energy_above_hull_meV_per_atom": 70, "band_gap_eV": 1.04, "band_gap_with_spin_orbit_eV": 1.25, "magnetic_order": "antiferromagnetic"}, "notes_on_the_results": {"notes": ["HSE06's state is the lower of two that were found with the d or f orbitals filled differently, by 13 meV per atom.", "HSE06 with spin–orbit coupling isn't set up here for magnets. The change that the coupling makes in r²SCAN would leave a gap of 2.54 eV, but what it does to this partly filled shell there needn't hold in HSE06."]}, "run_times": {"this_property": ["HSE06 single point with band energies, 2 runs (16 atoms, 24 k-points, bands at 6 k-points, spin-polarised): 14 to 22 min each on 16 vCPUs (Intel Xeon).", "PBEsol+U single point, with its SCF unconverged (16 atoms, 8 k-points, spin-polarised): 59 s on 4 vCPUs (Intel Xeon).", "PBEsol+U single point, 2 runs (16 atoms, 8 k-points, spin-polarised): 27 s to 4.7 min each on 4 vCPUs (Intel Xeon).", "PBEsol+U search for the lowest filling of the orbitals (16 atoms, 8 k-points, spin-polarised, light settings): 3.8 min on 4 vCPUs (Intel Xeon).", "Together these used 10 vCPU-hours."]}}